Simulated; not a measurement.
{"subject": "Diffusion of one Rh adatom at a close-packed step of Au(100)", "series": ["Adatoms at a close-packed step of Au(100), in which the adatom changes", "Rh adatoms at a close-packed step of metals' fcc (100) faces, in which the substrate's metal changes"], "substrate": "The cell has Au₈₀ and one adatom, in 11.60 × 13.29 Å at 84°, and is 24.1 Å high. It was cut from the fcc crystal (a = 4.101 Å in r²SCAN+rVV10), with close-packed rows along x, and its lowest 40 atoms are held. The slab is the vicinal (9 1 1) face, whose straight steps have no kinks and lie only four or five rows apart. The clean slab was relaxed in each semilocal method, also from one random shake, which found nothing lower by over 0.02 eV. No other reconstruction was tried, whatever the real face does.", "method": {"r²SCAN+rVV10": "Plane-wave PAW in the DFT code, with a cutoff of 450 eV (the middle of a smooth one), 3 × 3 k-points centred on Γ, Gaussian smearing of 0.15 eV extrapolated to zero, and a dipole correction. Spin is collinear, with a free moment. Each site and saddle is converged to 0.03 eV/Å on DFT's own forces, and each saddle's DFT curvature along its path is negative or nearly zero, unless a doubt says otherwise. Forces had an SCF tolerance of 1e-6 eV an atom, which is looser than the default. Each energy had the default, and the program's search for lower electronic states.", "PBEsol": "Converged in the same way at its own lattice constant (-0.4%), with a cutoff of 420 eV. r²SCAN+rVV10's points didn't give its barriers, so it had a search of its own, from those paths.", "RPBE": "Converged in the same way at its own lattice constant (+2.4%), with a cutoff of 420 eV. Its points began at r²SCAN+rVV10's, and it had no search of its own for other sites or paths.", "search": "The learned potential PET-MAD-S v1.6.0, corrected to this case's 31 r²SCAN+rVV10 points, proposed the structures. From 19 unlike places it found 4 sites and traced 6 paths between sites, and 1 exchange with one surface atom, of which DFT followed the lowest if it came within about 0.6 eV of the hops. Every energy here is DFT's, but which sites a saddle joins, and the stability of each point in other directions, rest on that corrected potential.", "left_out": "The energies have no zero-point or thermal part, and no spin–orbit coupling. The cell is neutral, and the surface has no defects but those named."}, "known_errors": ["Against 5 measured barriers along steps, r²SCAN+rVV10's median error is 35% (0.27 eV), and against 10 measured Ehrlich–Schwoebel barriers it is 0.15 eV (120% of their mean size), with 0.68 eV the worst. PBEsol's are 39% and 136%, and RPBE's 30% and 98%. Always guessing the median measured value would err by 18% and 0.05 eV (44%), so both miss our marks. It was noticed afterwards that one measured descent probably counts from a trap at the step's brink. Counted so, r²SCAN+rVV10's median error falls to 0.10 eV (85%), which still misses. Real steps have kinks, at which descent can be easier. On flat faces, mostly of metals, r²SCAN+rVV10's barriers have a median error of 26% against 87 measurements, which misses our mark of 20%.", "Against 26 measured adsorption energies of metal atoms, nearly all on metals, r²SCAN+rVV10's median error is 26% (0.53 eV; always guessing the measured median gives 15%), and it binds too strongly in 21. That misses our mark of 10%.", "A harder search from other starts, begun on another potential, was made for 7 random cases of this sort (1 slower one had not ended, and may do worse). It changed none of 27 barriers by over 0.03 eV, and 1 more had a value in only one of the searches. Rearranged structures are only met by chance, and it met one over 0.1 eV below the usual search's lowest in none of those cases.", "In 4 random cases at steps, one more layer with a finer k-mesh and more vacuum changed barriers by a mean of 0.02 eV (4% of their mean size) and at most 0.05 eV, and adsorption energies by a mean of 0.01 eV (1% or less of their mean size) and at most 0.01 eV. It changed one case's Ehrlich–Schwoebel barriers by more, from +0.09 to -0.06 eV by a hop, and from -0.07 to -0.16 by exchange. Wider terraces weren't tried. "], "meanings": "An adsorption energy is from the clean slab and the free atom, and is negative where the atom binds. The terrace's hop runs along the step, between the first and second rows behind the edge's own. A barrier for descending counts from the lowest site at the brink, or from the terrace's if the brink has none. An Ehrlich–Schwoebel barrier is the descent's saddle less that of the terrace's hop. In an exchange the adatom takes the place of an atom of the edge, and pushes it out to the step's foot. Exchange on the terrace and along the foot isn't covered, though on some (100) faces it is the terrace's easier move.", "doubts": ["Some of these results are doubtful; see the notes after them."], "energies_eV": {"barrier for hopping on the terrace": {"r²SCAN+rVV10": 1.073, "PBEsol": 1.308, "RPBE": 1.062}, "barrier for hopping along the step's foot": {"r²SCAN+rVV10": 0.579, "PBEsol": 0.721, "RPBE": 0.57}, "barrier for descending by a hop": {"r²SCAN+rVV10": 1.3, "PBEsol": 1.63, "RPBE": 1.183}, "Ehrlich–Schwoebel barrier, by a hop": {"r²SCAN+rVV10": 0.177, "PBEsol": 0.259, "RPBE": 0.066}, "barrier for descending by exchange": {"r²SCAN+rVV10": 0.417, "PBEsol": 0.441, "RPBE": 0.287}, "Ehrlich–Schwoebel barrier, by exchange": {"r²SCAN+rVV10": -0.706, "PBEsol": -0.93, "RPBE": -0.83}, "energy at the step's foot, from the terrace": {"r²SCAN+rVV10": -0.245, "PBEsol": -0.266, "RPBE": -0.145}, "adsorption energy at the step's foot": {"r²SCAN+rVV10": -4.077, "PBEsol": -4.881, "RPBE": -3.391}, "adsorption energy in the rearranged structure": {"r²SCAN+rVV10": -4.527}}, "agreement_between_methods": ["The barrier for hopping along the step's foot spans 0.151 eV among these 3 methods, or 24% of their mean size.", "The adsorption energy at the step's foot spans 1.490 eV among these 3 methods, or 36% of their mean size.", "Of descent by a hop and descent by exchange, descent by exchange is lower in r²SCAN+rVV10, PBEsol and RPBE.", "They agree on the sign of each energy that more than one of them gives."], "rates_per_second": {"about": "At 25, 100, 250 and 400 °C, for crossing one copy of that saddle from the site that its barrier counts from, by transition-state theory with no tunnelling or recrossing. Every method takes r²SCAN+rVV10's prefactors, which treat the adatom alone, on a held slab, as a quantum harmonic oscillator. The prefactors haven't been checked against measurements, and an error of 0.1 eV in a barrier changes a rate 49-fold at 25 °C and 5.6-fold at 400 °C.", "hopping on the terrace": {"prefactor": "4.1e12, 4.1e12, 4.0e12, 4.0e12 (from vibrations of 3.9, 4.1 and 4.3 THz at the site, and 3.8 and 4.5 THz across the saddle)", "r²SCAN+rVV10": "3.0e-6, 1.3e-2, 1.9e2, 3.7e4", "PBEsol": "3.2e-10, 8.8e-6, 1.0e0, 6.5e2", "RPBE": "4.6e-6, 1.8e-2, 2.4e2, 4.5e4", "fastest_over_slowest": "1.4e4, 2.1e3, 2.3e2, 69"}, "hopping along the step's foot": {"prefactor": "3.9e12, 3.9e12, 3.9e12, 3.9e12 (from vibrations of 3.6, 3.9 and 4.2 THz at the site, and 3.2 and 4.7 THz across the saddle)", "r²SCAN+rVV10": "6.4e2, 5.9e4, 1.0e7, 1.8e8", "PBEsol": "2.6e0, 7.2e2, 4.4e5, 1.6e7", "RPBE": "9.1e2, 7.9e4, 1.3e7, 2.1e8", "fastest_over_slowest": "3.6e2, 1.1e2, 28, 14"}, "descending by a hop": {"prefactor": "4.0e12, 4.0e12, 4.0e12, 4.0e12 (from vibrations of 4.0, 4.1 and 4.4 THz at the site, and 3.9 and 4.7 THz across the saddle)", "r²SCAN+rVV10": "4.2e-10, 1.1e-5, 1.2e0, 7.3e2", "PBEsol": "1.1e-15, 3.8e-10, 7.9e-4, 2.5e0", "RPBE": "4.0e-8, 4.2e-4, 1.6e1, 5.5e3", "fastest_over_slowest": "3.6e7, 1.1e6, 2.0e4, 2.2e3"}, "descending by exchange": {"prefactor": "4.1e12, 4.1e12, 4.0e12, 4.0e12 (assumed to be that for hopping on the terrace, so these rates may be tenfold off or more)", "r²SCAN+rVV10": "3.7e5, 9.5e6, 3.9e8, 3.0e9", "PBEsol": "1.4e5, 4.5e6, 2.3e8, 2.0e9", "RPBE": "5.8e7, 5.4e8, 7.0e9, 2.9e10", "fastest_over_slowest": "4.0e2, 1.2e2, 30, 14"}}, "sites_and_saddles_in_r²SCAN+rVV10": {"terrace site": {"nearest_neighbours_A": "1 Au at 2.61, 3 Au at 2.62", "distance_beyond_the_edge's_row_A": -4.26, "height_over_the_edge's_row_A": 1.61, "most_displaced_atom_of_the_slab": "Au, by 0.16 Å", "adatom's_Bader_charge_e": 0.18, "adatom's_Hirshfeld_moment_muB": 1.14, "cell's_moment_muB": 1.15, "change_in_the_work_function_eV": -0.19, "atoms_around_the_adatom_A": "Rh 0.00 0.00 0.00; Au -1.55 -1.29 -1.66; Au 1.56 -1.30 -1.65; Au 1.57 1.70 -1.22; Au -1.57 1.71 -1.22; Au 0.00 0.52 -3.39"}, "saddle on the terrace": {"energy_over_the_terrace_site_eV": 1.073, "nearest_neighbours_A": "2 Au at 2.55", "distance_beyond_the_edge's_row_A": -4.24, "height_over_the_edge's_row_A": 2.07, "most_displaced_atom_of_the_slab": "Au, by 0.21 Å", "adatom's_Bader_charge_e": 0.24, "adatom's_Hirshfeld_moment_muB": 1.48, "cell's_moment_muB": 1.57, "change_in_the_work_function_eV": -0.33, "adatom's_rough_share_of_the_motion_along_the_path": 0.9, "atoms_around_the_adatom_A": "Rh 0.00 0.00 0.00; Au -0.01 -1.33 -2.17; Au 0.00 1.88 -1.73; Au 2.88 1.65 -1.68; Au -2.89 1.67 -1.68; Au -2.89 -1.14 -2.08; Au 2.88 -1.16 -2.09; Au 1.43 0.58 -3.91"}, "site at the brink": {"energy_over_the_terrace_site_eV": -0.05, "nearest_neighbours_A": "2 Au at 2.61, 2 Au at 2.62", "distance_beyond_the_edge's_row_A": -1.36, "height_over_the_edge's_row_A": 1.52, "most_displaced_atom_of_the_slab": "Au, by 0.16 Å", "adatom's_Bader_charge_e": 0.15, "adatom's_Hirshfeld_moment_muB": 1.03, "cell's_moment_muB": 1.02, "change_in_the_work_function_eV": -0.18, "atoms_around_the_adatom_A": "Rh 0.00 0.00 0.00; Au -1.55 -1.36 -1.61; Au 1.57 -1.35 -1.60; Au -1.55 1.69 -1.26; Au 1.56 1.69 -1.26; Au 0.01 0.52 -3.34"}, "saddle of the descent by a hop": {"energy_over_the_terrace_site_eV": 1.25, "nearest_neighbours_A": "2 Au at 2.54", "distance_beyond_the_edge's_row_A": 0.56, "height_over_the_edge's_row_A": 1.88, "most_displaced_atom_of_the_slab": "Au, by 0.20 Å", "adatom's_Bader_charge_e": 0.22, "adatom's_Hirshfeld_moment_muB": 1.39, "cell's_moment_muB": 1.4, "change_in_the_work_function_eV": -0.39, "adatom's_rough_share_of_the_motion_along_the_path": 0.94, "atoms_around_the_adatom_A": "Rh 0.00 0.00 0.00; Au -1.65 -0.29 -1.92; Au 1.65 -0.28 -1.92; Au 0.00 1.65 -3.32; Au 1.45 -3.11 -2.26; Au -1.44 -3.12 -2.27"}, "saddle of the descent by exchange": {"energy_over_the_terrace_site_eV": 0.367, "nearest_neighbours_A": "1 Au at 2.54, 1 Au at 2.57, 1 Au at 2.60, 1 Au at 2.74, 1 Au at 2.78", "distance_beyond_the_edge's_row_A": -1.01, "height_over_the_edge's_row_A": 0.88, "most_displaced_atom_of_the_slab": "Au, by 1.18 Å, with its neighbours 1 Rh at 2.54, 1 Au at 2.65, 2 Au at 2.77 Å", "adatom's_Bader_charge_e": 0.19, "adatom's_Hirshfeld_moment_muB": 1.0, "cell's_moment_muB": 1.06, "change_in_the_work_function_eV": -0.05, "adatom's_rough_share_of_the_motion_along_the_path": 0.52, "atoms_around_the_adatom_A": "Rh 0.00 0.00 0.00; Au -1.31 2.17 -0.23; Au -1.13 -2.06 -1.03; Au 2.24 1.16 -0.64; Au 0.46 0.11 -2.70; Au 1.91 -1.75 -0.99; Au -2.32 0.09 -2.71; Au 0.52 2.97 -2.15; Au -3.86 1.19 -0.68"}, "site at the step's foot": {"energy_over_the_terrace_site_eV": -0.245, "nearest_neighbours_A": "1 Au at 2.63, 1 Au at 2.64, 2 Au at 2.68, 1 Au at 2.78", "distance_beyond_the_edge's_row_A": 2.93, "height_over_the_edge's_row_A": -0.27, "most_displaced_atom_of_the_slab": "Au, by 0.26 Å", "adatom's_Bader_charge_e": 0.19, "adatom's_Hirshfeld_moment_muB": 1.06, "cell's_moment_muB": 1.08, "change_in_the_work_function_eV": -0.09, "atoms_around_the_adatom_A": "Rh 0.00 0.00 0.00; Au 1.59 -1.05 -1.81; Au -1.60 -1.05 -1.81; Au -1.52 1.83 -1.25; Au 1.50 1.84 -1.25; Au 0.00 -2.78 -0.15; Au -0.01 0.61 -3.56; Au 2.92 -2.95 -0.16; Au -2.94 -2.96 -0.16"}, "saddle along the step's foot": {"energy_over_the_terrace_site_eV": 0.334, "nearest_neighbours_A": "1 Au at 2.55, 2 Au at 2.76, 1 Au at 2.77", "distance_beyond_the_edge's_row_A": 2.46, "height_over_the_edge's_row_A": 0.23, "most_displaced_atom_of_the_slab": "Au, by 0.47 Å", "adatom's_Bader_charge_e": 0.25, "adatom's_Hirshfeld_moment_muB": 1.41, "cell's_moment_muB": 1.47, "change_in_the_work_function_eV": -0.16, "adatom's_rough_share_of_the_motion_along_the_path": 0.65, "atoms_around_the_adatom_A": "Rh 0.00 0.00 0.00; Au 0.00 -0.58 -2.49; Au -1.45 -2.28 -0.55; Au 1.46 -2.28 -0.55; Au 0.00 2.26 -1.61; Au -2.91 -0.36 -1.98; Au 2.92 -0.36 -1.98; Au -2.89 2.40 -1.71; Au 2.89 2.40 -1.72"}, "rearranged structure": {"energy_over_the_terrace_site_eV": -0.694, "nearest_neighbours_A": "1 Au at 2.72, 1 Au at 2.76, 1 Au at 2.77, 1 Au at 2.78, 2 Au at 2.82, 1 Au at 2.85, 1 Au at 2.88, 1 Au at 2.93", "distance_beyond_the_edge's_row_A": 4.47, "height_over_the_edge's_row_A": -2.04, "most_displaced_atom_of_the_slab": "Au, by 2.65 Å, with its neighbours 1 Au at 2.70, 1 Rh at 2.72, 2 Au at 2.73, 1 Au at 2.89 Å", "adatom's_Bader_charge_e": 0.13, "adatom's_Hirshfeld_moment_muB": 0.0, "change_in_the_work_function_eV": 0.0, "atoms_around_the_adatom_A": "Rh 0.00 0.00 0.00; Au -1.38 -1.73 1.59; Au -1.44 1.66 -1.66; Au 1.45 1.68 -1.66; Au -1.44 -1.20 -2.06; Au 1.49 -1.17 -2.09; Au 0.00 2.76 0.58; Au 2.85 0.02 0.17; Au 0.20 -2.86 -0.29; Au -2.92 0.07 0.23; Au 0.02 0.58 -3.90; Au 2.99 -2.76 -0.06; Au 2.91 2.80 0.59; Au -2.89 2.84 0.60; Au -3.02 -2.86 -0.27"}}, "clean_surface": {"work_function_eV": {"r²SCAN+rVV10": 5.13, "PBEsol": 5.18, "RPBE": 4.89}}, "free_atom": {"moment_muB": {"r²SCAN+rVV10": 3.0, "PBEsol": 3.0, "RPBE": 3.0}}, "notes_on_the_results": {"doubts": ["PBEsol converged on a lower saddle than the one given, which the search's last paths don't include, so it may have missed a lower route.", "The search met a structure in which the atom has gone beneath the surface, or displaced or reacted with its atoms, and which is 0.45 eV lower in r²SCAN+rVV10 and 0.49 eV lower in PBEsol. So any barriers are those of a metastable adatom, and the barrier to that structure, which wasn't calculated, may be lower.", "The methods give the adatom unlike spins at its lowest site, with 1.1 μB in r²SCAN+rVV10, 0.0 μB in PBEsol and 0.0 μB in RPBE."]}, "run_times": ["r²SCAN+rVV10 relaxation of a bulk metal in the DFT code (1 atoms): 8 s on 8 vCPUs (AMD EPYC).", "r²SCAN+rVV10 relaxation of a clean slab (80 atoms): 1,035 s on 16 vCPUs (AMD EPYC 9755).", "search for sites and paths on the learned potential PET-MAD-S v1.6.0 (81 atoms): 449 s on 8 vCPUs (AMD EPYC).", "r²SCAN+rVV10 single points that steer the search in the DFT code, 7 runs (81 atoms): 18 to 58 s each on one H100.", "search for sites and paths on the learned potential PET-MAD-S v1.6.0, corrected to the DFT points so far, 5 runs (81 atoms): 182 to 498 s each on 8 vCPUs (AMD EPYC, Intel Xeon).", "r²SCAN+rVV10 points that settle a minimum, and its search for lower states, in the DFT code, 4 runs (81 atoms): 38 to 47 s each on one H100.", "r²SCAN+rVV10 points that settle a saddle, and its search for lower states, in the DFT code, 4 runs (81 atoms): 61 to 128 s each on one H100.", "r²SCAN+rVV10 single point of a clean slab, with the search for lower states, in the DFT code (80 atoms): 721 s on 16 vCPUs (AMD EPYC).", "r²SCAN+rVV10 states of a free atom in the DFT code (1 atoms): 35 s on 8 vCPUs (AMD EPYC).", "r²SCAN+rVV10 single points for the adatom's vibrations in the DFT code, 6 runs (81 atoms): 53 to 110 s each on one H100.", "PBEsol relaxation of a bulk metal in the DFT code (1 atoms): 7 s on 8 vCPUs (AMD EPYC).", "PBEsol relaxation of a clean slab, 2 runs (80 atoms): 87 to 817 s each on 16 vCPUs (Intel Xeon 6975P-C, Intel Xeon Platinum 8488C).", "PBEsol single point of a clean slab, with the search for lower states, in the DFT code (80 atoms): 424 s on 16 vCPUs (Intel Xeon 6975P-C).", "PBEsol states of a free atom in the DFT code (1 atoms): 15 s on 8 vCPUs (AMD EPYC).", "PBEsol points that settle a minimum, and its search for lower states, in the DFT code, 4 runs (81 atoms): 31 to 41 s each on one H100.", "PBEsol points that settle a saddle, and its search for lower states, in the DFT code, 5 runs (81 atoms): 42 to 94 s each on one H100.", "PBEsol single points that steer the search in the DFT code, 3 runs (81 atoms): 11 to 19 s each on one H100.", "RPBE relaxation of a bulk metal in the DFT code (1 atoms): 7 s on 8 vCPUs (AMD EPYC).", "RPBE relaxation of a clean slab, 2 runs (80 atoms): 122 to 603 s each on 16 vCPUs (AMD EPYC 9755).", "RPBE single point of a clean slab, with the search for lower states, in the DFT code (80 atoms): 672 s on 16 vCPUs (AMD EPYC 9755).", "RPBE states of a free atom in the DFT code (1 atoms): 13 s on 8 vCPUs (AMD EPYC).", "RPBE points that settle a minimum, and its search for lower states, in the DFT code, 3 runs (81 atoms): 37 to 60 s each on one H100.", "RPBE points that settle a saddle, and its search for lower states, in the DFT code, 4 runs (81 atoms): 46 to 76 s each on one H100."]}